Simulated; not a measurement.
{"formula": "Y2FeSn4", "space_group": "Amm2", "property": "Bader charges", "method": {"name": "r²SCAN, with Bader's analysis of the density", "program": "our DFT code", "known_error": "In our tests on over 100 crystals, our DFT code's and VASP's mean charges of an element differed by 0.01 e in the median, and by about 0.3 e at most, in perchlorates, where our DFT code's match a calculation with all the electrons."}, "notes": ["Sites are numbered by element in the order of the structure's list, and are given only where an element's atoms differ by 0.05 e or more.", "A Bader charge is not an oxidation state: in a salt it's usually smaller, and in an alloy it also counts how the atoms share the space.", "Our own script averages the atoms' charges, and gives any maximum of the density on a bond between two like atoms of a non-metal or metalloid to those atoms.", "Electrons between the atoms, as in an electride, count as an atom's unless the density has a maximum there.", "The values leave out spin–orbit coupling.", "The remaining notes are on the crystal's structure and ground state.", "r²SCAN puts the magnetic metals Cr, Fe and Co too low in energy beside many of their compounds, so one that has been made can seem unstable, most of all where that element is among its competing phases.", "r²SCAN can give a metal moments that are too large, or that the real one lacks, and can choose the wrong order."], "caution": "The crystal's structure or ground state is in some doubt; see the notes after the results.", "values": {"mean_charges_e": {"Y": 1.6, "Fe": -0.29, "Sn": -0.73}, "charges_of_unlike_sites_e": {"Y1": 1.56, "Y2": 1.65, "Sn1": -0.49, "Sn2": -1.09, "Sn3": -0.83, "Sn4": -0.5}, "mean_basin_volumes_Å3": {"Y": 17.8, "Fe": 16.0, "Sn": 29.9}}, "structure": {"cell": {"a": 4.497, "b": 4.501, "c": 16.914}, "sites": [["Y", "2a", 0, 0, 0], ["Y", "2b", 0.5, 0, 0.2088], ["Fe", "2a", 0, 0, 0.7973], ["Sn", "2a", 0, 0, 0.3649], ["Sn", "2a", 0, 0, 0.6499], ["Sn", "2b", 0.5, 0, 0.5358], ["Sn", "2b", 0.5, 0, 0.8623]], "relaxed_in": "r²SCAN", "starting_structure": "a guess, made by putting other elements into a known structure and scaling its cell"}, "ground_state": {"method": "r²SCAN", "program": "our DFT code", "energy_above_hull_meV_per_atom": 116, "magnetic_order": "antiferromagnetic"}, "notes_on_the_results": {"notes": ["The remaining notes are on the crystal's structure and ground state.", "In its magnetic order, a distortion shifts atoms by up to 0.03 Å, which is averaged out in the structure that is given."]}, "run_times": {"this_property": ["Our DFT code, r²SCAN single point with Bader charges (14 atoms, 288 k-points, spin-polarised): 46 s on 16 vCPUs (AMD EPYC)."]}}